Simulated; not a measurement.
{"formula": "Li4CrOsO6", "space_group": "C2", "property": "altermagnetism and spin splitting", "method": {"name": "r²SCAN+U (U = 1 eV on Cr)", "program": "dft", "known_error": "Its classing of a given order agreed with a second analysis for all 137 antiferromagnets in our tests, so it is as sure as the calculated order and structure."}, "notes": ["The values leave out spin–orbit coupling.", "The remaining notes are on the crystal's structure and ground state.", "With spin–orbit coupling a gap in r²SCAN+U is usually too narrow, so it needn't be nearer the real one than the gap without.", "The magnetic orders were compared without spin–orbit coupling, which is strong on Os, and can change which is lowest.", "r²SCAN+U can choose the wrong magnetic order, or give one to a crystal that really has none."], "caution": "The crystal's structure or ground state is in some doubt; see the notes after the results.", "structure": {"cell": {"a": 5.049, "b": 8.726, "c": 5.09, "beta": 109.48}, "sites": [["Li", "2a", 0, 0, 0], ["Li", "2a", 0, 0.3184, 0], ["Li", "2a", 0, 0.6633, 0], ["Li", "2b", 0, 0.16, 0.5], ["Cr", "2b", 0, 0.8272, 0.5], ["Os", "2b", 0, 0.4934, 0.5], ["O", "4c", 0.2292, 0.6591, 0.7344], ["O", "4c", 0.2459, 0.4865, 0.2694], ["O", "4c", 0.2498, 0.8356, 0.2685]], "relaxed_in": "r²SCAN+U (U = 1 eV on Cr)", "starting_structure": "a calculated one from the Open Quantum Materials Database"}, "values": {"is_altermagnet": false, "largest_spin_moment_within_a_sphere_μB": 2.39}, "ground_state": {"method": "r²SCAN+U", "program": "dft", "energy_above_hull_meV_per_atom": 0, "magnetic_order": "antiferromagnetic"}, "notes_on_the_results": {"notes": ["In the calculated order, spins are opposed in all of the Cr–Os pairs at 2.91 Å. The real crystal's pattern can be another.", "It isn't an altermagnet, since a translation takes one spin's atoms to the other's, which makes the two spins' bands the same at every k-point. None of the orders that were searched is one.", "The remaining notes are on the crystal's structure and ground state.", "The crystal has moments on Os, which has no U, and in our tests on such compounds the gap in r²SCAN+U was typically a third of HSE06's."]}}